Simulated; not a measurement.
{"formula": "Zn3In2Se6", "space_group": "R3", "property": "point defect", "of": {"defect": "F on Se's site", "site": ["Se", "9b", 0.0363, 0.3699, 0.456]}, "method": {"name": "r²SCAN+rVV10 supercell at one k-point, searched from several starting structures in PBEsol, corrected for its size, and set against HSE06's band edges", "program": "VASP 6.6.1, with our DFT code for the band edges and the permittivity, and pydefect 0.10.1 for the correction"}, "notes": ["Charges from +1 to −1 were calculated, in a supercell of 55 atoms whose images lie 10.4 Å apart. There, at one mean-value k-point, away from Γ, VASP relaxed 13 defect structures with PBEsol, and then, with r²SCAN+rVV10, the best at each charge that the defect held. A relaxation stops, often at its first step in the second functional, once it is predicted to gain under 4 meV more in the first or 8 meV in the second, and that gain is counted. One that runs out of steps may have up to 50 meV left. The size correction (after Kumagai and Oba) uses a static permittivity of 9.7 to 11.1 by axis. Of three sites it is on the one that is lowest at a charge of +1, by 0.36 and 0.42 eV in PBEsol. Its other charges were started only there, and on another site its levels may differ. Of the four sites that Se has, only three were calculated.", "F₂ is taken as no richer than at 1000 K and 1 bar, and all else is at 0 K.", "Only the nearest neighbours are listed, so longer bonds may be left out.", "The remaining notes are on the crystal's structure and ground state.", "The gap in r²SCAN+rVV10 is typically 20 to 30% too narrow, by our tests."], "structure": {"cell": {"a": 6.956, "c": 19.848}, "sites": [["Zn", "9b", 0.0016, 0.3139, 0], ["In", "3a", 0, 0, 0.1632], ["In", "3a", 0, 0, 0.4964], ["Se", "3a", 0, 0, 0.2957], ["Se", "3a", 0, 0, 0.6279], ["Se", "3a", 0, 0, 0.9503], ["Se", "9b", 0.0363, 0.3699, 0.456]], "relaxed_in": "r²SCAN+rVV10", "starting_structure": "a calculated one, made by putting other elements into a structure from the Materials Project or the Crystallography Open Database and relaxing it with the learned potential PET-OMat"}, "values": {"host_band_gap_eV": 1.88, "stable_charges": [1, -1], "transition_levels": [{"charges": "+1/-1", "above_valence_band_eV": 1.17, "below_conduction_band_eV": 0.72}], "formation_energy_with_fermi_level_at_valence_band_top_eV": {"+1": 0.08, "-1": 2.41}, "formation_energy_with_fermi_level_in_mid_gap_eV": 1.02, "growth_for_these_energies": {"favours_the_defect": "most", "chemical_potentials_from_elements_at_0_K_eV": {"F": -3.63, "Se": -0.89}, "in_equilibrium_with": ["the phases into which the crystal would decompose, in its place", "solid ZnSe from the Materials Project", "solid ZnIn₂Se₄ from the Materials Project", "solid InF₃ from the Materials Project", "solid InSe from the Materials Project"]}}, "ground_state": {"method": "r²SCAN+rVV10", "program": "our DFT code", "energy_above_hull_meV_per_atom": 19, "magnetic_order": "none"}, "notes_on_the_results": {"notes": ["Aligned by the mean electrostatic potential, HSE06's valence-band top lies 0.30 eV below r²SCAN+rVV10's, and its conduction-band bottom 0.20 eV above r²SCAN+rVV10's, whose gap is 1.38 eV with the supercell's settings. Unless it is said below, a deep level stays put while those edges move, so its depth changes by that edge's shift.", "The level (+1/−1) takes more than one electron at once (negative U), and there the charge 0 lies 0.28 eV higher with its electron self-trapped (and its self-interaction taken out).", "At a charge of +1, it has 2 In at 2.17 Å, where Se had 1 Zn at 2.46 Å and 2 In at 2.58 Å (of which 1 Zn is now 3.36 Å away), and lies 0.9 Å off the site. At a charge of −1, it has 1 Zn at 1.96 Å and 1 In at 2.21 Å, where Se had 1 Zn at 2.46 Å and 2 In at 2.58 Å (of which 1 In is now 3.15 Å away), and lies 1.1 Å off the site.", "These energies put the crystal 19 meV per atom above its competing phases of other formulas, which is within the functional's error, so it is taken as level with them, which narrows the chemical potentials' range or fixes them.", "The following capture's numbers are only for information, and aren't settled, since one of its two states is never stable. At a charge of 0 the defect can capture a hole from the valence-band top, which frees 1.45 eV. The atoms then move, by 7.7 amu^½ Å in mass-weighted distance, and give 0.81 eV to phonons, so the emission peaks at 0.64 eV. Of that relaxation, 0.09 eV is the correction for the cell's size, mostly for the ions' polarisation beyond it. The motion and its forces are only those within the cell. By the forces that set off that motion, the phonons' mean energy is 17 meV, and so the Huang–Rhys factor is 46. That makes the band 0.28 eV wide at half its height in the cold, and 0.49 eV at 300 K. The two states' parabolas cross 0.12 eV up, which is the classical barrier to capture without light. Any error in HSE06's gap passes into these energies. This capture is at the level (+1/0), 1.45 eV above the valence-band top and 0.44 eV below the conduction-band bottom. That isn't among the levels above, since the state at a charge of 0 misses being stable by 0.28 eV where it comes nearest. In that state the electron traps itself. 36% of its orbital is on one In, with 32% in all on three Se and 6% on one F nearby. The In's bond to F, of 2.17 Å, lengthens by 0.38 Å, and its 3 bonds to Se, of 2.56 Å, lengthen by between 0.10 and 0.13 Å. The In moves 0.29 Å relative to those neighbours.", "With the Fermi level at the valence-band top, the formation energy is 1.52 eV at a charge of 0. By these runs that charge is never stable."], "on_the_method": {"known_error": "Twenty donors' levels were 0.15 eV from measured ones on average, but the seven deeper than 0.1 eV were 0.4 off and the worst 1.4; formation energies were 0.5 eV off for Schottky and Frenkel pairs, nearly all in halides, and a like calculation of neutral oxygen vacancies was 0.8 eV off."}}, "run_times": {"this_property": ["Our DFT code, r²SCAN single point, 2 runs (11 atoms): 11 s (50 k-points) and 24 s (162 k-points) on 4 vCPUs (AMD EPYC).", "Our DFT code, r²SCAN single point with band energies, 4 runs (11 atoms): from 11 s (50 k-points, bands at 3 k-points) to 28 s (81 k-points, bands at 4 k-points) on 4 vCPUs, summing to 77 s.", "Our DFT code, HSE06 single point (11 atoms, 4×4×4 k-mesh): 53 s on 16 vCPUs (AMD EPYC).", "Our DFT code, r²SCAN DFPT Γ-point phonons, permittivity and Born charges with their ground state (11 atoms, 98 k-points, further k-points of its own for the field's response): 72 s on 16 vCPUs (AMD EPYC).", "pydefect, finite-size charge corrections, 15 runs: 2 to 7 s each on 4 vCPUs, summing to 42 s.", "Its runs, timed or not, include those on the perfect crystal, and any on an element, but not those behind its hull of competing phases."]}}